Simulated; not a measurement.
{"formula": "Ca3Ni2O7", "space_group": "Cmc2_1", "property": "magnetic ground state among collinear orders", "method": {"name": "r²SCAN+U (U = 2.4 eV on Ni)", "program": "dft", "known_error": "On oxides and halides with a U in our tests, it told rightly whether a magnet has a net moment or is an antiferromagnet in 158 of 184, missed measured ordered moments by 0.3 μB on average, and gave an order to 10 of 11 that really have none. Its competing phases and elements may have used any of our builds. Put on one zero, their energies agreed within 0.13 meV per atom in nine of ten, but about one magnetic run in fifty ended in another state."}, "notes": ["The moments are spins alone, and a site's is that within a sphere whose radius is about 0.4 of its atom's shortest bond.", "A label such as O1 counts that element's sites, in the structure's order.", "The polarisation is averaged over about 0.1 eV."], "caution": "Some of these results are doubtful; see the notes after them.", "structure": {"cell": {"a": 19.141, "b": 5.238, "c": 5.245}, "sites": [["Ca", "4a", 0, 0.2416, 0], ["Ca", "8b", 0.1855, 0.2438, 0.0815], ["Ni", "8b", 0.0975, 0.2494, 0.5448], ["O", "4a", 0, 0.3225, 0.5506], ["O", "8b", 0.0833, 0.0399, 0.2548], ["O", "8b", 0.1112, 0.4628, 0.8301], ["O", "8b", 0.1953, 0.206, 0.5437]], "relaxed_in": "r²SCAN+U (U = 2.4 eV on Ni)", "starting_structure": "a calculated one from the Materials Project"}, "values": {"magnetic_order": "ferrimagnetic", "kind_of_order_is_decided_in_this_method": false, "net_moment_μB_per_formula_unit": 0.0, "site_moments_μB": {"Ni": 0.61, "O1": -0.2, "O2": -0.17, "O3": -0.2, "O4": -0.13}, "spin_polarisation_at_fermi_level_percent": 100, "whole_band_gap_of_the_insulating_spin_eV": 1.44, "list_of_orders": [{"order": "parallel spins on Ni", "energy_meV_per_magnetic_atom": 0}, {"order": "spins opposed in none of the Ni–Ni pairs at 3.71 Å, none at 3.73 Å and all at 6.40 Å", "energy_meV_per_magnetic_atom": 1.9}, {"order": "spins opposed in none of the Ni–Ni pairs at 3.71 Å, all at 3.73 Å and none at 6.40 Å", "energy_meV_per_magnetic_atom": 14.9}, {"order": "spins opposed in none of the Ni–Ni pairs at 3.71 Å, all at 3.73 Å and all at 6.40 Å", "energy_meV_per_magnetic_atom": 15.8}]}, "ground_state": {"method": "r²SCAN+U", "program": "dft", "energy_above_hull_meV_per_atom": 76}, "notes_on_the_results": {"notes": ["By their coarse meshes of k-points, the list's energies can be several meV off.", "In r²SCAN the crystal comes out with no moments instead, though no start there had opposed spins.", "The magnetic order is undecided, since the lowest states are too close to rank with confidence. The values are for one of them. The pairs that O bridges at over 140° are Ni–O–Ni at 3.71 Å (155 to 157°) and 3.73 Å (157°). The sites' moments are cancelled by an opposed spin that is spread over the other atoms and between them.", "This is the lowest state found from 21 collinear starts. The list's distances and energies, per Ni, are from rougher runs with fewer k-points, on the structure relaxed from parallel spins. With the full k-points, and relaxed only where that promised a gain, the best other state whose large spins aren't parallel lies 1.8 meV per Ni higher. The list leaves out further states, from +20 up.", "The electrons with a U may settle in several states, and this is the lowest that a search found in this cell.", "It is a half-metal, with its gap in the spin of the negative moments.", "The crystal comes out as a metal with its U, which suits insulators: a U favours moments, and an order of charges or orbitals that would open a gap can be missed."]}}